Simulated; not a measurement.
{"formula": "TlSn(SO4)2", "space_group": "R-3", "property": "Mössbauer parameters", "of": {"nucleus": "119Sn"}, "method": {"name": "r²SCAN", "program": "dft", "known_error": "In our tests its isomer shifts missed 27 measured ones by 0.12 mm/s on average, and its splittings were typically a quarter off, and too large for tin(II)."}, "notes": ["The parameters are for atoms at rest. Velocities are for the γ ray of 23.87 keV. The splitting has the sign of eQVzz, for the excited level's tabulated quadrupole moment Q of −132 mb (Stone, IAEA, INDC(NDS)-0833, 2021).", "The hyperfine field rests on the calculated magnetic order, leaves out its orbital and dipolar parts, and isn't given as a value. At Sb in Pd₂MnSb it was 15% too large (Phys. Rev. C 13, OSTI 7362589).", "The isomer shift is against CaSnO₃ or SnO₂, from the density at the nucleus by a straight line that is fitted to the measured shifts of 27 sites. How well it ranks similar crystals hasn't been tested.", "Spin–orbit coupling is left out, which can move the gradients at and beside Tl and Sn. In our tests it moved some heavy elements' by next to nothing, and Bi's in Bi₂Se₃ by over half.", "The gradients are those of the magnetic state, whose order, uneven filling of the orbitals or slight distortion can give a site a gradient or an asymmetry that the structure's symmetry forbids.", "The remaining notes are on the crystal's structure and ground state.", "r²SCAN can choose the wrong magnetic order, or give one to a crystal that really has none."], "caution": "The crystal's structure or ground state is in some doubt; see the notes after the results.", "values": {"sites": {"Sn": {"isomer_shift_mm_per_s": 2.59, "quadrupole_splitting_mm_per_s": 0.11, "Vzz_1e21_V_per_m2": -1.37, "asymmetry": 0, "Vzz_axis": "along c", "contact_hyperfine_field_T": null}}}, "structure": {"cell": {"a": 5.005, "c": 24.839}, "sites": [["Tl", "3a", 0, 0, 0], ["Sn", "3b", 0, 0, 0.5], ["S", "6c", 0, 0, 0.2413], ["O", "6c", 0, 0, 0.2998], ["O", "18f", 0.0049, 0.2831, 0.2206]], "relaxed_in": "r²SCAN", "starting_structure": "a calculated one from the Alexandria database"}, "ground_state": {"method": "r²SCAN", "program": "dft", "energy_above_hull_meV_per_atom": 62, "magnetic_order": "antiferromagnetic", "kind_of_order_is_decided_in_this_method": false}, "notes_on_the_results": {"notes": ["At Sn the calculation gives a contact hyperfine field of size 924.6 T.", "By Löwdin's projections, Sn's valence shell holds 1.37 s and 1.18 p electrons, of which the p orbital along the axis of Vzz holds 0.40 electrons, and the two across it 0.39 each on average. These counts move charge from anions to cations, so they compare only between sites with like neighbours, and to about 0.03 electron. In our tests an imbalance of under 0.2 electron followed the gradient poorly. In a few test crystals an s electron was worth about +3.6 mm/s of shift, and a p electron −0.4.", "The remaining notes are on the crystal's structure and ground state.", "The magnetic order is undecided, since the lowest states are too close to rank with confidence.", "The gap depends on the order: in r²SCAN and on the same k-points, another state, with a net moment of 1.0 μB per formula unit, has a gap that is 0.14 eV narrower.", "Where a spin is spread over several atoms, as here, the gap in r²SCAN was typically about half of HSE06's in our tests."]}, "run_times": {"this_property": ["r²SCAN single point with electric field gradients (24 atoms, 128 k-points, spin-polarised): 37 s on 16 vCPUs (Intel Xeon).", "r²SCAN single point (24 atoms, 128 k-points, spin-polarised): 14 s on 16 vCPUs (AMD EPYC).", "Together these used 14 vCPU-minutes."]}}